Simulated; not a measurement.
{"formula": "Ba2LaBiO6", "space_group": "P2_1/c", "property": "effective masses", "method": {"name": "r²SCAN without spin–orbit coupling or phonons, as the bare bands' conductivity masses, averaged over each edge's carriers at 300 K", "program": "The DFT code and BoltzTraP2 26.3.1", "known_error": "We have no test on bands as narrow as its holes', whose masses depend strongly on the functional, and whose real carriers often hop as small polarons, while in our tests the electrons' masses of 12 semiconductors were 8% off HSE06's."}, "notes": ["A carrier's mass is the harmonic mean over directions.", "The distance to the next band is the least at one k-point, among the states within 0.1 eV of the edge.", "Spin–orbit coupling on its heavy atoms can change the masses markedly.", "Coordinates of k are in the reciprocal axes of the conventional cell.", "The remaining notes are on the crystal's structure and ground state.", "The gap in r²SCAN is typically 20 to 30% too narrow, by our tests."], "caution": "Some of these results are doubtful; see the notes after them.", "values": {"electron_mass_mₑ": 0.53, "electron_masses_by_direction_mₑ": {"at 10° from the normal to the ab plane": 0.47, "across that direction": 0.57}, "electron_density_of_states_mass_mₑ": 0.54, "effective_density_of_conduction_states_at_300_K_per_cm3": 9.8e+18, "conduction_bottom_at": "Γ", "distance_to_the_next_conduction_band_eV": 0.0, "hole_mass_mₑ": 5.0, "hole_masses_by_direction_mₑ": {"along b": 3.8, "at 6° from a": 4.3, "at 6° from the normal to the ab plane": 9.2}, "hole_density_of_states_mass_mₑ": 11, "effective_density_of_valence_states_at_300_K_per_cm3": 8.9e+20, "valence_top_at": "zone-boundary point k = (0, 0.5, 0.5)", "distance_to_the_next_valence_band_eV": 0.0}, "structure": {"cell": {"a": 6.24, "b": 6.22, "c": 10.739, "beta": 125.11}, "sites": [["Ba", "4e", 0.2582, 0.0198, 0.7514], ["La", "2a", 0, 0, 0], ["Bi", "2d", 0.5, 0, 0.5], ["O", "4e", 0.1924, 0.0138, 0.2655], ["O", "4e", 0.2808, 0.7128, 0.039], ["O", "4e", 0.3314, 0.2379, 0.0401]], "relaxed_in": "r²SCAN", "starting_structure": "a calculated one from the Alexandria database"}, "ground_state": {"method": "r²SCAN", "program": "dft", "energy_above_hull_meV_per_atom": 0, "magnetic_order": "none"}, "notes_on_the_results": {"notes": ["Two bands meet at the valence top, to within 5 meV.", "A check of the slopes at some points suggests that the interpolation makes the holes about 10% too heavy."]}, "run_times": {"this_property": ["r²SCAN single point with band energies, 6 runs (20 atoms, 36 k-points): from 13 s (bands at 48 k-points) to 36 s (bands at 320 k-points) on 16 vCPUs (AMD EPYC), summing to 2.4 min.", "BoltzTraP2, band interpolation and Boltzmann transport (20 atoms, 14 bands, 668 irreducible k-points): 22 s on 4 vCPUs (Intel Xeon).", "Together these used 40 vCPU-minutes."]}}